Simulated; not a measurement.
{"formula": "Ca2VO4", "space_group": "P2_1/c", "property": "a calculation that gave no result", "of": {"calculation": "magnetocrystalline anisotropy", "settings": {"functional": "r2SCAN", "self-consistent": false}}, "method": {"name": "magnetocrystalline anisotropy, for the crystal as relaxed in r²SCAN+U (U = 1 eV on V)", "program": "dft"}, "notes": ["The remaining notes are on the crystal's structure and ground state.", "r²SCAN+U can choose the wrong magnetic order, or give one to a crystal that really has none.", "A U can give moments to a compound with one d electron that really has none, as it does the metal SrVO₃, and VO₂, whose ions really pair."], "caution": "The crystal's structure or ground state is in some doubt; see the notes after the results.", "structure": {"cell": {"a": 5.655, "b": 6.878, "c": 10.428, "beta": 114.37}, "sites": [["Ca", "4e", 0.0054, 0.0079, 0.2102], ["Ca", "4e", 0.271, 0.6406, 0.0576], ["V", "4e", 0.3741, 0.2049, 0.0847], ["O", "4e", 0.1412, 0.1639, 0.6356], ["O", "4e", 0.2601, 0.5287, 0.5352], ["O", "4e", 0.2974, 0.15, 0.4254], ["O", "4e", 0.3053, 0.7412, 0.286]], "relaxed_in": "r²SCAN+U (U = 1 eV on V)", "starting_structure": "a guess, made by putting other elements into another crystal's structure, and relaxing or resizing it with learned potentials"}, "ground_state": {"method": "r²SCAN+U", "program": "dft", "energy_above_hull_meV_per_atom": 45, "magnetic_order": "antiferromagnetic"}, "notes_on_the_results": {"notes": ["The anisotropy is not settled, since second variation couldn't be solved, and self-consistent runs alone aren't made for an order of so low a symmetry. The finest k-mesh has 40 points, with a smearing of 0.05 eV.", "The remaining notes are on the crystal's structure and ground state.", "Another structure of this formula, one built by analogy with a form of Ca₂MnO₄, in space group I4_1/acd, lies 33 meV per atom below the crystal."]}, "run_times": {"this_calculation": ["r²SCAN single point with force-theorem magnetic anisotropy, stopped by an error (28 atoms, 30 k-points, spin-polarised): 1.9 min on 16 vCPUs (AMD EPYC).", "r²SCAN single point, 2 runs (28 atoms, spin-polarised): 30 s (30 k-points) and 58 s (40 k-points) on 16 vCPUs (AMD EPYC).", "pymatgen, Ewald sums of magnetic dipoles: 1 s on 4 vCPUs (Intel Xeon).", "Together these used 54 vCPU-minutes."]}}